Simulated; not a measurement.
{"formula": "Sc2TiIr3", "space_group": "Cmmm", "property": "relaxed structure and formation energy", "method": {"name": "r²SCAN", "program": "our DFT code", "known_error": "On alloys and other crystals with few anions or none in our tests, it missed measured formation enthalpies by 0.05 eV per atom and volumes by 1.5% on average. Its competing phases and elements may have used any of our builds. Put on one zero, their energies agreed within 0.13 meV per atom in nine of ten, but about one magnetic run in fifty ended in another state."}, "notes": ["A learned potential took the relaxation's first steps, and DFT finished it. No distortion of lower symmetry was looked for, except any that an order of spins or orbitals brings, so the crystal may be unstable against one.", "The values with spin–orbit coupling rest on a further run, with no atom moved. All the others leave it out. In our tests on six compounds, our DFT code and VASP differed by 0.01 eV per atom on average in the coupling's effect on the formation energy.", "The hull is built from a list of measured and predicted phases of these elements, in the same method. Most of those were relaxed by a learned potential and then loosely by DFT, which in a few left the potential's cell as it was.", "In our tests the cohesive energies of 22 transition metals missed by 0.4 eV per atom on average, and a compound carries its elements' errors in proportion.", "The states at the Fermi level are averaged over about 0.1 eV.", "A label such as Ir1 counts that element's sites, in the structure's order.", "The formation energy is relative to hcp Sc (ferromagnetic in r²SCAN, unlike the real metal; the moments lower that metal by about 40 meV per Sc atom), ω-Ti (lower in r²SCAN than its usual form) and fcc Ir."], "caution": "Some of these results are doubtful; see the notes after them.", "values": {"formation_energy_eV_per_atom": -1.029, "energy_above_hull_meV_per_atom": 38, "cohesive_energy_eV_per_atom": 6.71, "band_gap_eV": 0.0, "states_at_fermi_level_per_eV_per_atom": 0.58, "unenhanced_sommerfeld_coefficient_mJ_per_K2_per_mol_of_atoms": 1.37, "density_g_per_cm3": 12.28, "volume_Å3_per_atom": 16.11, "magnetic_order": "none", "formation_energy_with_spin_orbit_eV_per_atom": -1.014, "band_gap_with_spin_orbit_eV": 0.0, "states_at_fermi_level_with_spin_orbit_per_eV_per_atom": 0.6, "dimensions_of_bonding": 3, "is_polar": false, "nearest_neighbours_Å": {"Ti–Ir": 2.63, "Sc–Ir": 2.76}, "neighbours": {"Sc": "8 Ir (4 at 2.76, 2 at 2.78 and 2 at 2.88 Å), 4 Sc (2 at 3.07 and 2 at 3.21 Å) and 2 Ti at 3.25 Å", "Ti": "8 Ir (4 at 2.63 and 4 at 2.75 Å), 2 Ti at 3.07 Å and 4 Sc at 3.25 Å", "Ir1": "4 Ti at 2.75 Å, 4 Sc at 2.78 Å and 6 Ir (2 at 3.07 and 4 at 3.13 Å)", "Ir2": "2 Ti at 2.63 Å, 6 Sc (4 at 2.76 and 2 at 2.88 Å) and 4 Ir (2 at 3.07 and 2 at 3.13 Å)"}, "lowest_mixture_of_other_formulas": [{"formula": "ScIr", "space_group": "Pm-3m", "share_of_atoms": 0.667, "formation_energy_eV_per_atom": -1.122, "structure_is_from": "the Materials Project"}, {"formula": "TiIr", "space_group": "Cmmm", "share_of_atoms": 0.333, "formation_energy_eV_per_atom": -0.957, "structure_is_from": "OQMD"}], "energy_above_that_mixture_meV_per_atom": 38}, "structure": {"cell": {"a": 4.575, "b": 13.762, "c": 3.07}, "sites": [["Sc", "4i", 0, 0.3319, 0], ["Ti", "2a", 0, 0, 0], ["Ir", "2c", 0.5, 0, 0.5], ["Ir", "4j", 0, 0.1549, 0.5]], "relaxed_in": "r²SCAN", "before_relaxation": {"source": "a calculated one from the Alexandria database", "space_group": "Cmmm", "cell": {"a": 4.611, "b": 13.913, "c": 3.06}, "sites": [["Sc", "4i", 0, 0.3318, 0], ["Ti", "2a", 0, 0, 0], ["Ir", "2c", 0.5, 0, 0.5], ["Ir", "4j", 0, 0.1547, 0.5]]}}, "notes_on_the_results": {"notes": ["In a separate calculation of its elastic constants at 0 K, a strain lowered the structure's energy, so it came out mechanically unstable. These values are for it undistorted.", "Another structure of this formula, one built by analogy with a form of Sc₂HfIr₃, in space group P4/mmm, lies 21 meV per atom below the crystal. That structure has a formation energy of −1.050 eV per atom and 16.1 Å³ per atom, and is listed with 6 atoms in its primitive cell. On its own mesh of k-points, that structure's gap is zero in r²SCAN.", "No lower state came from starting with parallel or opposed spins."]}, "run_times": {"relaxation_and_ground_state": ["The learned potential PET-MAD, first guess at the structure, which DFT may not use (6 atoms): 9 s on 4 vCPUs (Intel Xeon).", "Our DFT code, r²SCAN single point, 14 runs: from 10 s (6 atoms, 324 k-points, light settings) to 35 s (12 atoms, 168 k-points, spin-polarised, light settings) on 4 vCPUs (Intel Xeon), summing to 5.0 min.", "Our DFT code, r²SCAN relaxation (6 atoms, 384 k-points, 5 steps): 21 s on 4 vCPUs (Intel Xeon).", "Our DFT code, r²SCAN relaxation (6 atoms, 936 k-points, 4 steps): 15 s on 16 vCPUs (Intel Xeon).", "Our DFT code, r²SCAN single point with band energies (6 atoms, 432 k-points, bands at 359 k-points): 6 s on 16 vCPUs (Intel Xeon).", "Our DFT code, r²SCAN single point with density of states (6 atoms, 256 k-points, 2,048-point k-mesh for the density of states): 20 s on 4 vCPUs (Intel Xeon).", "Our DFT code, r²SCAN+SOC single point with density of states (6 atoms, 256 k-points, 2,048-point k-mesh for the density of states): 27 s on 16 vCPUs (Intel Xeon).", "Together these used 36 vCPU-minutes."]}}